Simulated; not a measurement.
{"formula": "Sr3PtBi3", "space_group": "C2/m", "property": "orbital make-up of the electronic states", "method": {"name": "r²SCAN+rVV10, with Löwdin's projections of the states", "program": "our DFT code", "known_error": "In our tests on 61 crystals, our DFT code and VASP agreed within 0.05 eV on a centre and 1 point on a share nine times in ten, but another choice of orbitals often changes a share by 10 to 60% of itself, and typically moves a centre by 0.1 eV, or by 0.3 for an early metal's d and 0.7 for a metal's p."}, "notes": ["Our DFT code projects the states on free atoms' orbitals, made orthogonal by Löwdin's method, and our own script averages over energy, so counts and shares are approximate.", "A shell's centre is the mean energy of the middle 80% of its filled states, over all its element's atoms, and its marks are the means around their 10% and 90% points. Its count includes its share of the bonds, so a formally empty shell has one too.", "Energies are from the Fermi level, and states are counted down to −12 eV, or −17 for Bi 6s and Bi 6p. A shell may have gaps between its marks, so its centre is a mean and needn't be a level. Weight in a distant band can pull a mark far out, and the centre too.", "Densities of states are of both spins, and are converged to about 5%, except beside narrow peaks and in dips. Those at the Fermi level are averaged over about 0.1 eV, so beside a steep edge they take in its tail.", "The rest of the states lies in shells that aren't named, such as most elements' outer s, or in no orbital, as between the atoms. Most metals' empty p shells aren't projected on, so their neighbours' counts and shares take in part of that weight.", "The empty d shell of Sr is projected on for the shares, and not for the counts.", "The d shell of Sr is wide enough to take in part of the neighbours' states, so its weight at the Fermi level can be too high.", "These states are calculated without spin–orbit coupling, which would split Bi 6p and Pt 5d."], "values": {"filled_shells": {"Pt 5d": {"electrons_per_atom": 9.3, "centre_eV": -2.99, "lower_mark_eV": -4.1, "upper_mark_eV": -1.5}, "Bi 6s": {"electrons_per_atom": 1.8, "centre_eV": -11.01, "lower_mark_eV": -11.8, "upper_mark_eV": -8.1}, "Bi 6p": {"electrons_per_atom": 4.2, "centre_eV": -2.46, "lower_mark_eV": -4.5, "upper_mark_eV": -0.7}}, "states_at_the_fermi_level_per_eV_per_atom": 0.41, "mean_states_per_eV_per_atom_in_ranges_from_the_fermi_level": {"−1.5 to 0 eV": 0.49, "−0.3 to 0 eV": 0.3, "0 to 0.3 eV": 0.44, "0 to 1.5 eV": 0.41}, "shares_at_the_fermi_level_percent": {"Bi 6p": 51, "Sr 4d": 30, "Pt 5d": 8, "Bi 6s": 4, "the rest": 7}, "states_at_the_fermi_level_per_eV_per_atom_of_its_element": {"Sr 4d": 0.29, "Pt 5d": 0.24, "Bi 6s": 0.034, "Bi 6p": 0.49}}, "structure": {"cell": {"a": 12.104, "b": 4.768, "c": 16.146, "beta": 106.98}, "sites": [["Sr", "4i", 0.0408, 0, 0.3876], ["Sr", "4i", 0.0671, 0, 0.915], ["Sr", "4i", 0.2656, 0, 0.2416], ["Pt", "4i", 0.2399, 0, 0.6087], ["Bi", "4i", 0.3396, 0, 0.9178], ["Bi", "4i", 0.3506, 0, 0.4665], ["Bi", "4i", 0.4393, 0, 0.756]], "relaxed_in": "r²SCAN+rVV10", "starting_structure": "a calculated one from the Alexandria database"}, "ground_state": {"method": "r²SCAN+rVV10", "program": "our DFT code", "energy_above_hull_meV_per_atom": 72, "magnetic_order": "none"}, "notes_on_the_results": {"notes": ["Within 1.5 eV of the Fermi level the density of states, per eV and atom and averaged over about 0.1 eV, is highest (0.69) at −1.20 eV. Within 1.5 eV of the Fermi level it is lowest (0.25) at +1.05 eV.", "The remaining notes are on the crystal's structure and ground state.", "Spin–orbit coupling takes the ground state's density of states at the Fermi level from 0.41 to 0.49 per eV per atom."]}, "run_times": {"this_property": ["Our DFT code, r²SCAN+rVV10 single point with density of states, 2 runs (14 atoms, 8×8×8 k-mesh, 15×15×15 k-mesh for the density of states): 5.9 to 6.9 min each on 16 vCPUs (Intel Xeon).", "Of these, the runs added for the analysis of the shells (methods run: r²SCAN+rVV10) used 94 vCPU-minutes.", "Of these, the runs added for the analysis of the Fermi level (methods run: r²SCAN+rVV10) used 1.8 vCPU-hours.", "A calculation may also rest on runs that weren't added for it."]}}